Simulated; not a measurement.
{"material": "amorphous SiO₂/largely crystalline HfO₂ with an oxide layer of Sr, at 10.9×10¹⁴ cations/cm²", "family": "thinner and thicker dipole layers between amorphous silica and largely crystalline hafnia", "design": {"dopant": "Sr", "codopant": null, "share": 50, "cations": 12}, "added_cations_1e14_per_cm2": {"Sr": 10.88}, "method": "Learned potentials made this structure. NEP89 quenched the two films, and PET-MAD relaxed them, and then, with every mass set to 25 u, melted the middle of the stack at 5000 K, held it at 3200 K for 4.5 ps, cooled it to 1400 K in 9 ps and then to 100 K, and relaxed it. r²SCAN at 500 eV (PAW, Γ point, dipole correction) then relaxed it for up to 12 steps, towards 0.12 eV/Å. Atoms tagged 0 stayed where the potentials put them, and those tagged 2 moved as one body. The undoped stacks' and crystalline oxides' values were calculated beforehand in the DFT code, with the same PAW files. A threshold shift is the vacuum step of a blank, which is the same stack with a layer of HfO₂, less this stack's. The blank's layer has as many cations as this one. What HSE06 adds to the blank is taken from a blank with eight. No cell was tested for whether bonds still join the silica to the hafnia.", "check_against_measurements": "At this dose the method failed its check. With La, Al and Y, mean shifts from the blank were 0.37 V off, where predicting no shift gives 0.29, though the three came out in the measured order. From the stack with no layer, which wasn't the check's zero, they were 0.20 V off. The measured values were interpolated or scaled from other doses, and the other elements and quantities are unchecked at this one. Measured with Sr alone, in other stacks: the most negative of five caps of unknown dose (Kirsch et al., Applied Physics Letters, 2008), whose shifts were 0.25 to 0.6 V in size (Sivasubramani et al., VLSI Symposium 2007).", "limits": "There is no silicon channel, gate metal or fixed charge, and the layer was put at the interface by hand. The potentials have no explicit long-range electrostatics. PET-MAD's energies favour large dipoles more than r²SCAN's do, so it probably exaggerates differences between layers. The slab's free faces can set its gap. The melt's height is fixed by an assumed volume for each oxide, which the added thickness mostly repeats.", "note": "This is one small glass. Its step scatters from glass to glass by 0.6 to 1.2 V, depending on the layer, so only the mean of many is a prediction. A state's shares are as the DFT code divides it among the atoms, and another division would give other shares.", "zero_of_the_shifts": "The blank only adds HfO₂ to HfO₂, which should shift nothing, yet its vacuum step lies 0.41 ± 0.05 V from that of the stack with no layer, for an unknown cause. So the zero of these shifts is unsure by about that much, and those from the blank were mostly more negative than the measured ones.", "threshold_shift_of_all_cells_V": {"mean": -1.608, "standard_error": 0.092, "cells": 128, "mean_from_the_stack_with_no_layer": -1.198}, "r2SCAN": {"vacuum_step_hafnia_less_silica_eV": 0.386, "slab_gap_eV": 3.594, "highest_filled_state_shares": {"O": 0.93, "Si": 0.0, "Hf": 0.04, "Sr": 0.02}, "lowest_empty_state_shares": {"O": 0.71, "Si": 0.25, "Hf": 0.0, "Sr": 0.04}, "threshold_shift_V": -2.059, "largest_force_left_eV_per_angstrom": 0.219, "dopants": {"Sr": {"effective_coordination_number": 4.98, "oxygen_bond_angstrom": 2.484, "share_of_its_oxygens_on_Si": 0.66, "share_of_its_oxygens_on_Hf": 0.44}}, "Si_O_Si_bridges": 39, "oxygens_on_one_Si": 18, "O_O_bonds": 0}, "structure_from_the_learned_potentials": {"cell_angstrom": [10.5, 10.5, 31.0], "elements": "O O O O O Si Si O Si Si Si Si O O O O O O Si O O O Si O Si Si O Si Si O O O O O O Si O O O O Si O O O O Si Si Si O O O Si Si Si O O O O O O O Si O O O Si O O Si Si O O Hf O O O Hf Hf O O O O Hf O O Hf O O Hf O Hf O O O Hf O O O O O Hf Hf O O O O O O O Hf O O O O O O O Hf Hf Hf Hf O O O O O Hf O O Hf Hf O O Hf Hf O O Hf Hf O Hf Hf O O Sr O Sr Sr Sr O O O Sr O Sr O Sr Sr O O O O Sr O O Sr Sr Sr", "tags": "000111011101001011000011101100111010001100010100101011000010011110001111122112112121112111222211122221122222211211121122211122222212112112111221111111111111111111111111", "positions_angstrom": [[0.65, 7.372, 8.921], [7.923, 1.244, 9.15], [8.606, 9.774, 6.137], [3.709, 5.277, 13.768], [3.189, 10.185, 10.833], [8.269, 6.371, 10.078], [7.054, 9.508, 6.58], [6.02, 4.253, 12.839], [8.1, 2.824, 9.521], [6.163, 4.578, 11.268], [3.577, 5.791, 7.512], [8.436, 0.214, 15.201], [9.646, 9.429, 8.444], [1.666, 3.479, 5.585], [8.919, 7.826, 10.443], [0.365, 2.667, 7.683], [9.483, 5.341, 9.995], [2.556, 6.18, 11.566], [6.63, 6.561, 7.315], [2.725, 1.775, 7.206], [2.504, 6.864, 6.913], [7.392, 6.573, 8.76], [5.351, 5.194, 14.097], [1.178, 0.906, 11.911], [10.443, 4.912, 14.03], [6.426, 0.661, 8.887], [5.641, 0.321, 10.233], [10.246, 4.226, 10.928], [10.016, 9.482, 6.876], [9.395, 3.806, 5.812], [9.335, 2.869, 10.557], [7.16, 5.906, 11.188], [3.06, 7.876, 13.627], [0.58, 0.2, 6.693], [5.076, 10.148, 12.745], [1.262, 1.297, 7.696], [8.175, 3.65, 8.125], [7.003, 2.709, 5.886], [6.813, 3.399, 10.361], [4.51, 7.433, 10.27], [0.353, 3.848, 6.536], [1.536, 0.612, 9.125], [5.041, 6.431, 7.604], [4.312, 1.978, 11.757], [3.737, 4.37, 6.766], [2.63, 6.407, 13.193], [5.783, 1.675, 6.195], [3.136, 2.977, 6.201], [9.863, 4.522, 12.494], [4.432, 2.27, 5.468], [5.98, 6.663, 14.021], [7.929, 3.869, 6.539], [3.636, 6.144, 10.357], [1.611, 0.024, 10.681], [6.676, 9.743, 8.152], [6.801, 7.912, 6.41], [5.627, 1.62, 7.83], [6.175, 0.134, 5.753], [7.927, 1.597, 14.449], [0.434, 5.36, 7.153], [0.163, 8.031, 6.46], [10.204, 8.472, 9.636], [0.63, 9.22, 10.704], [1.233, 3.895, 10.671], [1.188, 5.974, 13.828], [0.928, 6.899, 7.366], [2.892, 5.455, 8.943], [7.207, 5.324, 6.428], [4.518, 0.429, 11.461], [3.575, 0.67, 16.323], [4.685, 4.843, 10.647], [3.289, 1.307, 14.846], [8.704, 5.154, 21.262], [1.495, 0.176, 23.519], [10.239, 8.282, 25.529], [6.616, 9.561, 21.393], [5.17, 5.514, 21.33], [3.242, 1.593, 24.003], [2.704, 3.964, 20.807], [10.222, 1.227, 21.819], [6.744, 0.223, 25.474], [3.039, 1.746, 17.381], [10.24, 6.841, 24.006], [3.303, 6.518, 21.865], [5.146, 4.113, 19.775], [6.993, 8.018, 20.123], [4.991, 7.956, 23.716], [3.881, 9.305, 20.715], [1.301, 2.459, 21.277], [3.103, 1.388, 21.883], [4.992, 9.429, 25.104], [8.502, 5.428, 23.52], [3.241, 0.224, 25.475], [8.488, 7.954, 23.718], [6.842, 2.868, 20.052], [8.537, 3.808, 19.81], [0.098, 4.115, 21.445], [6.738, 8.282, 25.532], [4.991, 2.707, 23.712], [6.743, 5.472, 25.475], [4.992, 4.179, 25.103], [3.492, 2.842, 19.086], [7.878, 1.043, 19.595], [10.244, 5.473, 25.479], [3.242, 5.474, 25.477], [3.242, 8.284, 25.53], [8.502, 0.176, 23.52], [1.494, 5.426, 23.52], [10.244, 0.222, 25.477], [10.23, 7.777, 19.316], [9.878, 8.206, 17.502], [8.492, 2.705, 23.717], [6.559, 2.641, 17.979], [6.49, 9.161, 18.542], [4.985, 1.396, 19.642], [1.491, 7.954, 23.719], [6.761, 1.57, 21.849], [6.68, 0.596, 17.934], [3.24, 6.844, 24.004], [6.739, 6.843, 24.006], [1.492, 9.429, 25.105], [8.944, 9.047, 20.424], [1.342, 6.517, 19.538], [1.071, 9.252, 19.362], [4.996, 0.18, 23.519], [10.243, 3.032, 25.527], [8.492, 9.428, 25.105], [6.74, 3.033, 25.528], [1.494, 2.704, 23.715], [1.494, 4.178, 25.104], [8.368, 0.221, 21.34], [3.244, 3.032, 25.529], [6.83, 4.308, 21.619], [1.539, 5.622, 21.286], [6.741, 1.595, 24.004], [10.335, 6.708, 21.854], [6.659, 6.818, 21.868], [8.495, 4.178, 25.104], [4.904, 0.267, 21.345], [3.536, 4.305, 17.776], [5.287, 5.471, 17.858], [10.243, 1.591, 24.003], [4.993, 5.429, 23.518], [1.592, 1.992, 19.453], [8.047, 3.645, 16.358], [7.49, 9.431, 14.937], [5.551, 1.854, 13.974], [3.269, 8.189, 18.649], [1.813, 9.929, 13.986], [7.102, 5.609, 17.24], [8.364, 0.616, 16.826], [4.446, 6.942, 16.941], [3.135, 2.96, 9.968], [2.765, 9.761, 16.426], [2.758, 3.679, 15.606], [5.194, 0.402, 16.458], [6.018, 8.116, 11.959], [9.931, 1.952, 13.108], [0.498, 3.518, 14.637], [5.369, 6.682, 19.613], [10.046, 0.052, 14.855], [5.448, 4.176, 15.336], [4.953, 8.544, 15.282], [9.248, 5.464, 14.915], [8.477, 6.592, 19.835], [1.701, 9.396, 21.572], [0.401, 0.105, 17.562], [8.256, 7.324, 16.014]]}, "structure_after_r2SCAN": {"cell_angstrom": [10.5, 10.5, 31.0], "elements": "O O O O O Si Si O Si Si Si Si O O O O O O Si O O O Si O Si Si O Si Si O O O O O O Si O O O O Si O O O O Si Si Si O O O Si Si Si O O O O O O O Si O O O Si O O Si Si O O Hf O O O Hf Hf O O O O Hf O O Hf O O Hf O Hf O O O Hf O O O O O Hf Hf O O O O O O O Hf O O O O O O O Hf Hf Hf Hf O O O O O Hf O O Hf Hf O O Hf Hf O O Hf Hf O Hf Hf O O Sr O Sr Sr Sr O O O Sr O Sr O Sr Sr O O O O Sr O O Sr Sr Sr", "tags": "000111011101001011000011101100111010001100010100101011000010011110001111122112112121112111222211122221122222211211121122211122222212112112111221111111111111111111111111", "positions_angstrom": [[0.65, 7.372, 8.921], [7.923, 1.244, 9.15], [8.606, 9.774, 6.137], [3.651, 5.219, 13.522], [3.178, 10.122, 10.768], [8.253, 6.363, 10.08], [7.054, 9.508, 6.58], [5.997, 4.216, 12.844], [8.092, 2.822, 9.518], [6.154, 4.57, 11.277], [3.577, 5.791, 7.512], [8.284, -0.004, 14.701], [9.646, 9.429, 8.444], [1.666, 3.479, 5.585], [8.91, 7.822, 10.444], [0.365, 2.667, 7.683], [9.475, 5.35, 9.967], [2.485, 6.242, 11.435], [6.63, 6.561, 7.315], [2.725, 1.775, 7.206], [2.504, 6.864, 6.913], [7.392, 6.573, 8.76], [5.236, 5.195, 14.011], [1.207, 0.969, 11.825], [10.265, 4.884, 14.008], [6.426, 0.661, 8.887], [5.671, 0.28, 10.234], [10.191, 4.249, 10.947], [10.016, 9.482, 6.876], [9.395, 3.806, 5.812], [9.361, 2.869, 10.497], [7.166, 5.885, 11.194], [2.828, 7.785, 13.585], [0.58, 0.2, 6.693], [4.986, 10.04, 12.719], [1.262, 1.297, 7.696], [8.175, 3.65, 8.125], [7.003, 2.709, 5.886], [6.816, 3.394, 10.366], [4.636, 7.414, 10.339], [0.353, 3.848, 6.536], [1.536, 0.612, 9.125], [5.041, 6.431, 7.604], [4.314, 1.904, 11.713], [3.737, 4.37, 6.766], [2.517, 6.326, 13.066], [5.783, 1.675, 6.195], [3.136, 2.977, 6.201], [9.669, 4.513, 12.476], [4.432, 2.27, 5.468], [5.903, 6.638, 13.923], [7.929, 3.869, 6.539], [3.687, 6.179, 10.351], [1.619, 0.016, 10.653], [6.676, 9.743, 8.152], [6.801, 7.912, 6.41], [5.627, 1.62, 7.83], [6.175, 0.134, 5.753], [7.778, 1.327, 13.912], [0.434, 5.36, 7.153], [0.163, 8.031, 6.46], [10.2, 8.466, 9.64], [0.608, 9.228, 10.715], [1.2, 3.951, 10.808], [1.148, 5.726, 13.72], [0.928, 6.899, 7.366], [2.892, 5.455, 8.943], [7.207, 5.324, 6.428], [4.504, 0.347, 11.431], [3.379, 0.611, 16.012], [4.678, 4.826, 10.651], [3.064, 1.256, 14.553], [8.524, 5.094, 20.831], [1.291, 0.116, 23.083], [10.035, 8.221, 25.093], [6.425, 9.494, 20.943], [4.966, 5.446, 20.886], [3.038, 1.532, 23.567], [2.518, 3.884, 20.467], [10.007, 1.161, 21.39], [6.54, 0.162, 25.038], [2.908, 1.702, 17.068], [10.036, 6.781, 23.57], [3.096, 6.489, 21.413], [4.966, 3.999, 19.353], [6.765, 7.924, 19.693], [4.787, 7.895, 23.28], [3.756, 9.252, 20.214], [1.075, 2.379, 20.872], [2.922, 1.304, 21.417], [4.788, 9.369, 24.668], [8.298, 5.367, 23.084], [3.037, 0.163, 25.039], [8.284, 7.893, 23.282], [6.676, 2.794, 19.63], [8.379, 3.769, 19.287], [-0.117, 4.042, 21.025], [6.534, 8.221, 25.096], [4.787, 2.647, 23.276], [6.539, 5.412, 25.039], [4.788, 4.118, 24.667], [3.289, 2.774, 18.759], [7.764, 0.973, 19.157], [10.04, 5.412, 25.043], [3.038, 5.414, 25.041], [3.038, 8.223, 25.094], [8.299, 0.115, 23.084], [1.29, 5.366, 23.084], [10.04, 0.161, 25.041], [10.042, 7.682, 18.989], [9.703, 8.134, 17.179], [8.288, 2.644, 23.281], [6.496, 2.573, 17.527], [6.345, 9.033, 18.063], [4.894, 1.321, 19.187], [1.287, 7.894, 23.283], [6.575, 1.504, 21.401], [6.509, 0.509, 17.552], [3.036, 6.783, 23.568], [6.535, 6.782, 23.57], [1.288, 9.368, 24.669], [8.741, 8.964, 20.024], [1.118, 6.37, 19.11], [0.885, 9.147, 19.029], [4.792, 0.12, 23.083], [10.04, 2.971, 25.091], [8.288, 9.367, 24.669], [6.536, 2.973, 25.092], [1.29, 2.644, 23.279], [1.29, 4.117, 24.668], [8.183, 0.127, 20.924], [3.04, 2.972, 25.093], [6.676, 4.244, 21.146], [1.351, 5.534, 20.88], [6.537, 1.534, 23.568], [10.134, 6.643, 21.404], [6.446, 6.746, 21.44], [8.291, 4.118, 24.668], [4.739, 0.21, 20.901], [3.215, 4.262, 17.504], [5.1, 5.282, 17.364], [10.039, 1.531, 23.567], [4.789, 5.368, 23.082], [1.334, 1.966, 19.039], [8.475, 3.833, 16.797], [7.459, 9.178, 14.243], [5.462, 1.879, 13.947], [3.047, 7.973, 18.273], [1.635, 9.825, 13.767], [6.978, 5.565, 17.043], [8.078, 0.282, 16.325], [4.272, 6.806, 16.54], [3.058, 2.972, 10.075], [2.586, 9.697, 16.155], [2.538, 3.634, 15.331], [5.01, 0.344, 16.088], [6.403, 8.242, 12.088], [9.858, 1.937, 12.972], [0.174, 3.467, 14.681], [5.155, 6.585, 19.196], [9.924, -0.082, 14.519], [5.162, 4.259, 15.318], [4.716, 8.516, 15.006], [9.176, 5.592, 14.89], [8.275, 6.514, 19.417], [1.633, 9.313, 21.172], [0.15, -0.067, 17.21], [7.933, 7.351, 15.838]]}, "run_times": ["melt and quench of 2 cells with the learned potential PET-MAD, 64 runs (168 atoms): 3,206 to 5,577 s each on 4 vCPUs (AMD EPYC, Intel Xeon).", "r²SCAN relaxation, 128 runs (168 atoms): 98 to 1,326 s each on 16 vCPUs (AMD EPYC, Intel Xeon).", "HSE06 single point, 4 runs (168 atoms): 426 to 1,154 s each on 16 vCPUs (AMD EPYC, Intel Xeon)."]}